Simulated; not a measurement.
{"formula": "Sc2TiSi2", "space_group": "P4/mbm", "property": "altermagnetism and spin splitting", "method": {"name": "r²SCAN", "program": "dft", "known_error": "Its classing of a given order agreed with a second analysis for all 137 antiferromagnets in our tests, so it is as sure as the calculated order and structure."}, "notes": ["In the calculated order, spins are opposed in all of the Ti–Ti pairs at 3.91 Å and in none at 4.82 Å. The real crystal's pattern can be another.", "The remaining notes are on the crystal's structure and ground state.", "r²SCAN can give a metal moments that are too large, or that the real one lacks, and can choose the wrong order."], "values": {"is_altermagnet": false, "largest_spin_moment_within_a_sphere_μB": 1.22, "best_other_order_less_best_altermagnet_meV_per_magnetic_atom": -127}, "structure": {"cell": {"a": 6.82, "c": 3.915}, "sites": [["Sc", "4g", 0.177, 0.677, 0], ["Ti", "2b", 0, 0, 0.5], ["Si", "4h", 0.3764, 0.8764, 0.5]], "relaxed_in": "r²SCAN", "starting_structure": "a calculated one from the Alexandria database"}, "ground_state": {"method": "r²SCAN", "program": "dft", "energy_above_hull_meV_per_atom": 62, "magnetic_order": "antiferromagnetic"}, "notes_on_the_results": {"notes": ["It isn't an altermagnet, since a translation takes one spin's atoms to the other's, which makes the two spins' bands the same at every k-point. Of the orders that were searched, the best altermagnet lies 127 meV per Ti higher. That compares the best order of each sort on the structure and k-points of the search's rougher runs, and so leaves out what each gains by relaxing."]}}